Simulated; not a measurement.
{"formula": "Rb2SnBr6", "space_group": "Fm-3m", "property": "electric field gradients and quadrupole couplings", "method": {"name": "r²SCAN+rVV10", "program": "dft", "known_error": "In our tests on 74 crystals, 83 quadrupole couplings of various elements lay typically 10% from the measured ones, and within 25% four times in five, though small ones can be far off."}, "notes": ["The gradients are for atoms at rest. Vzz is the tensor's principal value of largest size. A coupling is the size of eQVzz/h, for the isotope's tabulated quadrupole moment Q (Stone, IAEA, INDC(NDS)-0833, 2021).", "Spin–orbit coupling is left out, which can move the gradients at and beside Sn. In our tests it moved some heavy elements' by next to nothing, and Bi's in Bi₂Se₃ by over half.", "The remaining notes are on the crystal's structure and ground state.", "The gap of a halide in r²SCAN+rVV10 is typically 25 to 35% too narrow, by our tests."], "structure": {"cell": {"a": 10.588}, "sites": [["Rb", "8c", 0.25, 0.25, 0.25], ["Sn", "4a", 0, 0, 0], ["Br", "24e", 0.2468, 0, 0]], "relaxed_in": "r²SCAN+rVV10", "starting_structure": "a calculated one from the Materials Project"}, "values": {"sites": {"Rb": {"Vzz_1e21_V_per_m2": 0.0}, "Sn": {"Vzz_1e21_V_per_m2": 0.0}, "Br": {"Vzz_1e21_V_per_m2": 35.4, "asymmetry": 0.0, "Vzz_axis": "along ⟨100⟩ (towards a neighbouring Sn)", "isotope": "79Br", "quadrupole_coupling_size_MHz": 264, "highest_NQR_line_MHz": 132}}}, "ground_state": {"method": "r²SCAN+rVV10", "program": "dft", "energy_above_hull_meV_per_atom": 0, "magnetic_order": "none"}, "notes_on_the_results": {"notes": ["Among the atoms of Br, Vzz lies along 3 different directions.", "By Löwdin's projections, Br's p orbital along the axis of Vzz holds 1.57 electrons, and the two across it 1.94 each on average. These counts move charge from anions to cations, so they compare only between sites with like neighbours, and to about 0.03 electron. In our tests such counts followed large changes of a gradient, but not always those of about 10%."]}, "run_times": {"this_property": ["r²SCAN+rVV10 single point with electric field gradients (9 atoms, 5×5×5 k-mesh): 9 s on 4 vCPUs (AMD EPYC).", "r²SCAN+rVV10 single point (9 atoms, 5×5×5 k-mesh): 9 s on 4 vCPUs (AMD EPYC).", "Together these used 72 vCPU-seconds."]}}